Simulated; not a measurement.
{"fragment": "H", "formula": "H", "covered_by": "Si*, 4 in the cell, or 3.7 a nm²", "face": "Rh(211)", "about": "Part of a network of reactions for the thermal atomic layer deposition of Rh on itself. The slab was cut from the crystal at rev-vdW-DF2's lattice (a = 3.811 Å), and is 8.4 Å thick, with its lowest 50% of atoms held. It has (111) terraces three atoms wide, between (100) steps. In rev-vdW-DF2's tests of this slab with Cl, CO and an adatom, a finer k-mesh than the energies' moved an energy of adsorption by up to 0.02 eV (1.3%), a wider cell (where the site was the same) by 0.006 eV (0.4%), and more held layers by 0.03 eV (1.7%), where the percentages are of those energies' mean size. The clean slab has no moment in rev-vdW-DF2, but r²SCAN+rVV10 has a magnetic state that is 2 meV an atom lower, which isn't used.", "method": "Plane-wave PAW DFT in our DFT code. rev-vdW-DF2 made the structures and vibrations, from starts that learned potentials proposed, and r²SCAN+rVV10, optB88-vdW and RPBE are single points on those structures. optB88-vdW is close kin to rev-vdW-DF2, so their agreement shows little. RPBE has no dispersion, so it binds large fragments too weakly, to the slab and to each other. A star marks what is adsorbed. Energies are electronic, with no zero-point energy unless they say so. PET-MAD ran with D3 dispersion. The slab is Rh72, with its lowest 36 atoms held, in a cell of 1.07 nm² by 22.5 Å, with a dipole correction. Its k-mesh is 2×2 shifted for structures and 3×3 for energies, which are extrapolated from a Gaussian smearing of 0.2 eV. Each energy had a search for lower electronic states. rev-vdW-DF2's also tested for a magnet, and the other methods have spin only where it found one. In a bond or a structure the slab's atoms are marked (s) and the layer's (l), and z is from the slab's highest atom under the layer alone. Atoms count as bonded within 1.22 times the sum of their covalent radii plus 0.1 Å, and hollows of different stacking aren't told apart. Wavenumbers are with the slab held still, so by the reduced mass the stretch of a bond to one of its atoms is too low, by up to about half where that atom is much the lighter. The layer is held still too, so the stretch of a heavy atom's bond to one of its light atoms can be several times too low. The layer serves as the surface. Its atoms stay near their places in the lowest arrangement found in which all touch the slab, and none of the slab's moves by over about 1.8 Å. Each energy is taken against that layer alone. Whatever the equation names is added to the whole layer. Whether such a layer would form, or last at a process's temperature, isn't tested here.", "the_layer_alone_in_rev-vdW-DF2": {"copies_by_their_bonds": {"Si to 5 Rh": 4}, "contacts_of_bonding_length_between_copies": {"Si–Si": 2}}, "known_errors": ["Against 9 binding energies of H, O and small molecules on Ru, Rh and Ir, derived from measurements, the mean absolute error was 0.33 eV (29% of the mean size) in rev-vdW-DF2, 0.49 (43%) in r²SCAN+rVV10, 0.33 (29%) in optB88-vdW and 0.29 (25%) in RPBE. In rev-vdW-DF2, all of them were too strong. RPBE's error is mostly that of NH₃ and two alkanes, which it binds too weakly or not at all. In rev-vdW-DF2, 7 differences between them of over 0.2 eV (0.61 on average) were 25% off, and 100% had the right sign. So rev-vdW-DF2 missed our pass mark (0.2 eV and 25%, with differences under 50% off and 85% right in sign). Trends between faces are barely tested. No measured case had a halogen, a precursor or a large ligand, or was on Mo or a compound.", "That check is of clean faces. Among spectators only two values were checked, water's binding among O on Ru and CO's barrier to burning among O on Rh (with 0.44 of a layer, against the measured 0.5), and the mean absolute error was 0.18 eV (20% of the mean size) in rev-vdW-DF2, 0.33 (37%) in r²SCAN+rVV10, 0.18 (21%) in optB88-vdW and 0.27 (30%) in RPBE. These are too few for a pass.", "A lower arrangement may exist. A fragment that is no step's reactant has seldom had such a start.", "Of 161 random states and tops on covered faces, a search twice as long from another seed found one lower by over 0.1 eV for 29 (18%), by 1.12 eV at most, and only a higher one for 25. It found one for 1 of the 2 that had none.", "In 14 random cases with no spin in the narrower cells, VASP's r²SCAN+rVV10 gave the saddles' heights over their two ends within 0.008 eV of this program's on average (1.0% of their mean size), and 0.04 eV at worst."], "search": "The learned potential PET-MAD relaxed 32 starts. Another learned potential relaxed the lowest again, with more starts. DFT relaxed 5 of the proposed structures.", "reaction": "0.5 H2(g) → H*", "its_energy_eV": {"covered": {"rev-vdW-DF2": -0.59, "r²SCAN+rVV10": -0.71, "optB88-vdW": -0.53, "RPBE": -0.44, "range": "0.27 eV, 48% of their mean size (0.18 eV without RPBE)", "signs": "agree"}, "clean": {"rev-vdW-DF2": -0.56, "r²SCAN+rVV10": -0.68, "optB88-vdW": -0.52, "RPBE": -0.43}}, "rise_from_the_clean_face_eV": {"rev-vdW-DF2": -0.03, "r²SCAN+rVV10": -0.03, "optB88-vdW": -0.01, "RPBE": -0.01, "range": "0.02 eV, of values near zero (0.02 eV without RPBE)", "signs": "too near zero to tell"}, "in_rev-vdW-DF2": {"bonded": "H to 3 Rh", "bonded_on_the_clean_face": "H to 2 Rh", "bonds_to_the_slab_Å": {"H1–Rh(s)": [1.81, 1.85, 1.92]}, "bader_charge_e": -0.16, "work_function_eV": {"the_layer_alone": 5.2, "with_it": 5.2}, "wavenumbers_cm-1": "631 796 1108", "structure_Å": "H1 0.00 0.00 0.70; Rh(s) -0.81 -0.95 -0.61; Rh(s) -0.37 1.76 0.03; Rh(s) 1.70 -0.02 -0.03"}, "run_times": ["a search for a fragment's layers with the learned potential PET-MAD (97 atoms): 4,339 s on 16 vCPUs (AMD EPYC).", "anneals by molecular dynamics, and relaxations with a learned potential, and not DFT (76 atoms): 45 s on one shared H100.", "relaxations with a learned potential, and not DFT, 2 runs (76 to 77 atoms): 1 to 3 s each on one shared H100.", "rev-vdW-DF2 relaxation of a slab in our DFT code, 9 runs (76 to 77 atoms): 52 to 109 s each on 16 vCPUs (AMD EPYC, Intel Xeon).", "rev-vdW-DF2 single point on a slab in our DFT code, with a search for lower electronic states, 4 runs (76 to 77 atoms): 29 to 1,112 s each on 16 vCPUs (AMD EPYC, Intel Xeon).", "a search for a fragment's poses with the learned potential PET-MAD (77 atoms): 80 s on 16 vCPUs (AMD EPYC).", "r²SCAN+rVV10 single point on a slab in our DFT code, with a search for lower electronic states, 2 runs (76 to 77 atoms): 170 to 199 s each on 16 vCPUs (AMD EPYC, Intel Xeon).", "optB88-vdW single point on a slab in our DFT code, with a search for lower electronic states, 2 runs (76 to 77 atoms): 62 to 103 s each on 16 vCPUs (AMD EPYC, Intel Xeon).", "RPBE single point on a slab in our DFT code, with a search for lower electronic states, 2 runs (76 to 77 atoms): 52 to 75 s each on 16 vCPUs (AMD EPYC, Intel Xeon).", "rev-vdW-DF2 force constants of an adsorbate by finite differences in our DFT code (77 atoms): 119 s on 16 vCPUs (AMD EPYC)."]}